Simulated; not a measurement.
{"formula": "BaAg2SnSb2", "space_group": "P-3m1", "property": "relaxed structure and formation energy", "method": {"name": "r²SCAN+rVV10", "program": "dft"}, "notes": ["The values with spin–orbit coupling rest on a further run, with no atom moved. All the others leave it out.", "The hull is built from a list of measured and predicted phases of these elements, in the same method. Most of those were relaxed by a learned potential and then loosely by DFT, which in a few left the potential's cell as it was.", "In our tests the cohesive energies of 22 transition metals missed by 0.4 eV per atom on average, and a compound carries its elements' errors in proportion.", "The states at the Fermi level are averaged over about 0.1 eV.", "The formation energy is relative to bcc Ba, fcc Ag, grey Sn and rhombohedral Sb.", "Our list of phases has no other structure of this formula, so none was compared."], "values": {"formation_energy_eV_per_atom": -0.391, "energy_above_hull_meV_per_atom": 95, "cohesive_energy_eV_per_atom": 3.33, "band_gap_eV": 0.0, "states_at_fermi_level_per_eV_per_atom": 0.06, "unenhanced_sommerfeld_coefficient_mJ_per_K2_per_mol_of_atoms": 0.14, "density_g_per_cm3": 7.18, "volume_Å3_per_atom": 27.56, "magnetic_order": "none", "formation_energy_with_spin_orbit_eV_per_atom": -0.389, "band_gap_with_spin_orbit_eV": 0.0, "states_at_fermi_level_with_spin_orbit_per_eV_per_atom": 0.07, "dimensions_of_bonding": 3, "is_polar": false, "nearest_neighbours_Å": {"Ag–Sb": 2.84, "Ag–Sn": 3.16, "Ba–Sb": 3.52}, "neighbours": {"Ba": "6 Sb at 3.52 Å, 6 Ag at 3.81 Å and 2 Sn at 4.05 Å", "Ag": "4 Sb (3 at 2.84 and 1 at 3.38 Å), 3 Sn at 3.16 Å and 3 Ba at 3.81 Å", "Sn": "6 Ag at 3.16 Å, 6 Sb at 3.39 Å and 2 Ba at 4.05 Å", "Sb": "4 Ag (3 at 2.84 and 1 at 3.38 Å), 3 Sn at 3.39 Å and 3 Ba at 3.52 Å"}, "lowest_mixture_of_other_formulas": [{"formula": "BaAg2Sb2", "space_group": "C2/m", "share_of_atoms": 0.833, "formation_energy_eV_per_atom": -0.583, "structure_is_from": "our own calculations"}, {"formula": "Sn", "share_of_atoms": 0.167}], "energy_above_that_mixture_meV_per_atom": 95}, "structure": {"cell": {"a": 4.854, "c": 8.106}, "sites": [["Ba", "1a", 0, 0, 0], ["Ag", "2d", "1/3", "2/3", 0.3188], ["Sn", "1b", 0, 0, 0.5], ["Sb", "2d", "1/3", "2/3", 0.7364]], "relaxed_in": "r²SCAN+rVV10", "before_relaxation": {"source": "a calculated one from the Open Quantum Materials Database", "space_group": "P3m1", "cell": {"a": 4.887, "c": 8.221}, "sites": [["Ba", "1a", 0, 0, 0], ["Ag", "1b", "1/3", "2/3", 0.2984], ["Ag", "1c", "2/3", "1/3", 0.677], ["Sn", "1a", 0, 0, 0.505], ["Sb", "1b", "1/3", "2/3", 0.7438], ["Sb", "1c", "2/3", "1/3", 0.2769]]}}, "notes_on_the_results": {"notes": ["DFT reaches this structure both by itself and after a learned potential has taken the relaxation's first steps. No distortion of lower symmetry was looked for, except any that an order of spins or orbitals brings, so the crystal may be unstable against one.", "The crystal's relaxation began in space group P3m1 with 6 atoms in the primitive cell, and ended within 0.03 Å of the higher symmetry of space group P-3m1.", "No lower state came from starting with parallel spins.", "It has no gap, as the valence and conduction bands overlap, by at least 0.43 eV.", "With spin–orbit coupling it has no gap, as the valence and conduction bands overlap by at least 0.41 eV. Without it there is none, as they overlap by at least 0.43 eV. The two overlaps come from different k-points, so a change in them needn't all be the coupling's."], "on_the_method": {"known_error": "On compounds with a large volume per atom in our tests, it missed measured formation enthalpies by 0.06 eV per atom and volumes by 1.7% on average. Its competing phases and elements may have used any of our builds. Put on one zero, their energies agreed within 0.13 meV per atom in nine of ten, but about one magnetic run in fifty ended in another state."}}, "run_times": {"relaxation_and_ground_state": ["The learned potential PET-MAD, first guess at the structure, which DFT may not use (6 atoms): 12 s on 4 vCPUs (Intel Xeon).", "r²SCAN+rVV10 single point, 5 runs (6 atoms): from 5 s (243 k-points, light settings) to 14 s (243 k-points, spin-polarised, light settings) on 4 vCPUs (AMD EPYC), summing to 48 s.", "r²SCAN+rVV10 relaxation, 2 runs (6 atoms): 19 s (288 k-points, 8 steps) and 20 s (600 k-points, 6 steps) on 16 vCPUs (AMD EPYC).", "r²SCAN+rVV10 relaxation (6 atoms, 144 k-points, 6 steps): 12 s on 4 vCPUs (AMD EPYC).", "r²SCAN+rVV10 single point with band energies, 2 runs (6 atoms, 320 k-points): 8 s (bands at 161 k-points) and 13 s (bands at 540 k-points) on 16 vCPUs.", "r²SCAN+rVV10 single point with band energies, 2 runs (6 atoms, 320 k-points): 8 s (bands at 6 k-points) and 13 s (bands at 13 k-points) on 4 vCPUs (AMD EPYC).", "r²SCAN+rVV10 single point with density of states (6 atoms, 144 k-points, 1,152-point k-mesh for the density of states): 10 s on 4 vCPUs (AMD EPYC).", "r²SCAN+rVV10+SOC single point with density of states (6 atoms, 144 k-points, 1,152-point k-mesh for the density of states): 26 s on 16 vCPUs (AMD EPYC).", "r²SCAN+rVV10+SOC single point with band energies (6 atoms, 144 k-points, bands at 10 k-points): 14 s on 16 vCPUs (AMD EPYC).", "Together these used 34 vCPU-minutes."]}}